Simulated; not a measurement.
{"material": "AuZn on Si(001)", "family": "metallic compounds on silicon and germanium", "design": {"semiconductor": "Si", "face": "(001)", "contact": "AuZn"}, "name": "AuZn on Si(001)", "semiconductor": "Si", "semiconductor_face": "(001)", "contact": "AuZn", "contact_structure": "relaxed from COD 1510322", "contact_space_group": "Pm-3m", "spin": "none, so any magnetic order is left out", "terminating_element": null, "segregated_element": null, "method": "Periodic cells of alternating semiconductor and contact, each with two interfaces and its own orientation of the contact, which takes the strain. The learned potential PET-MAD chose each cell's endings and arrangement. Our DFT code then relaxed all but the semiconductor's middle in r²SCAN (PAW, 480 eV). A barrier joins r²SCAN's Fermi level to the bulk's HSE06 band edges through the electrostatic potential in that middle, with spin–orbit coupling in the valence edge. It and the interface energy are means of the cell's two interfaces. The interface energy is against the bulk semiconductor and the strained contact, whose strain energy is the learned potential's, at the chemical potentials given, which are in the middle of any range that is left free, and against the pure element for any added atoms. That with no reservoir has each cell at the potentials that favour it least, of those that the two crystals allow. A relaxation has settled once its forces are under 0.12 eV/Å and the next step promises under 0.03 eV, or once they are under 0.35 eV/Å and two steps have gained under 0.03 eV.", "check_against_measurements": {"summary": "This method failed its comparison with measurements on such contacts. Against published barriers of 12 compound contacts on Si and Ge, half of them sputtered nitrides and most with one reading, it was 0.30 eV off (root mean square). The difference between two contacts was 0.36 eV off, which is worse than the 0.26 eV of predicting none, and had the right sign in only 7 of 18 pairs that differ by 0.2 eV or more. Three of the nitrides, including the worst miss, had an amorphous layer at the interface, which the calculation lacks, but it fails without them too. SiGe and interface energies are unchecked. So these values are this method's, and aren't known to be a real contact's.", "properties": {}}, "notes": ["every interface is clean and at 0 K; the search lets the outer 3 to 4 Å of each crystal mix, which for a reactive metal can take up most or all of the contact, as that may be only 11 Å thick", "the search is short and can miss the lowest arrangement, and the barriers have no image lowering or band bending", "the k-mesh is shifted to leave out the zone's centre, so states at a band's very edge aren't sampled; a negative barrier means that the Fermi level lies in the band, and its size is rough", "VASP supplied the band edges' small steps from the k-mesh to the true extrema, and the spin–orbit shift"], "electron_barrier_eV": 0.66, "hole_barrier_eV": 0.46, "hse06_band_gap_eV": 1.12, "interface_energy_J_per_m2": 0.68, "interface_energy_with_no_reservoir_J_per_m2": 0.78, "values_are": "means over the cells", "cells_without_a_result": 0, "barrier_standard_error_eV": 0.07, "barrier_standard_error_is": "from the 0.14 eV by which such a contact's cells usually scatter", "chemical_potentials_against_the_elements_eV": {"Si": 0.0, "Au": -0.22, "Zn": -0.22}, "cells": [{"contact_face": "(110)", "contact_strains_percent": [5.8, -0.2], "area_angstrom2": 88.8, "formula": "Au42Si108Zn37", "electron_barrier_eV": 0.58, "hole_barrier_eV": 0.54, "interface_energy_J_per_m2": 0.54, "k_mesh": [6, 2, 1], "largest_force_eV_per_angstrom": 0.032, "relaxation_settled": true, "thickest_mixed_layer_angstrom": 0.0, "contact_atoms": 79, "contact_atoms_over_3.6_angstrom_from_the_semiconductors": 58, "structure_from_the_learned_potential": {"lattice_angstrom": [[3.846, 3.846, 0.0], [-11.539, 11.539, 0.0], [-0.583, -2.507, 39.264]], "species": ["Zn", "Zn", "Au", "Zn", "Zn", "Au", "Zn", "Zn", "Au", "Au", "Au", "Au", "Zn", "Zn", "Zn", "Au", "Au", "Au", "Au", "Au", "Au", "Si", "Si", "Si", "Si", "Si", "Si", "Si", "Si", "Si", "Si", "Si", "Si", "Si", "Si", "Si", "Si", "Si", "Si", "Si", "Si", "Si", "Si", "Si", "Si", "Si", "Si", "Si", "Si", "Si", "Si", "Si", "Si", "Si", "Si", "Si", "Si", "Si", "Si", "Si", "Si", "Si", "Si", "Si", "Si", "Si", "Si", "Si", "Si", "Si", "Si", "Si", "Si", "Si", "Si", "Si", "Si", "Si", "Si", "Si", "Si", "Si", "Si", "Si", "Si", "Si", "Si", "Si", "Si", "Si", "Si", "Si", "Si", "Si", "Si", "Si", "Si", "Si", "Si", "Si", "Si", "Si", "Si", "Si", "Si", "Si", "Si", "Si", "Si", "Si", "Si", "Si", "Si", "Si", "Si", "Si", "Si", "Si", "Si", "Si", "Si", "Si", "Si", "Si", "Si", "Si", "Si", "Si", "Si", "Au", "Au", "Au", "Au", "Au", "Au", "Zn", "Zn", "Zn", "Zn", "Au", "Au", "Au", "Au", "Zn", "Zn", "Au", "Au", "Zn", "Zn", "Zn", "Zn", "Au", "Zn", "Au", "Zn", "Au", "Zn", "Au", "Zn", "Au", "Zn", "Au", "Zn", "Au", "Zn", "Au", "Zn", "Au", "Zn", "Au", "Zn", "Au", "Zn", "Au", "Zn", "Au", "Zn", "Au", "Zn", "Au", "Zn", "Au", "Zn", "Au", "Zn", "Au", "Zn"], "cartesian_positions_angstrom": [[-5.851, 11.232, -16.84], [-0.077, 2.127, -16.724], [-7.4, 13.492, -16.772], [-9.543, 11.804, -16.813], [-6.072, 7.278, -16.739], [-7.896, 9.454, -16.738], [-3.631, 6.295, -16.359], [0.061, 5.671, -16.436], [1.87, 3.865, -16.815], [-4.07, 9.066, -16.639], [-2.077, 3.964, -16.496], [-1.359, 7.884, -16.436], [-3.979, 11.341, -14.864], [0.018, 0.043, -14.982], [-7.714, 11.539, -14.906], [-1.844, 5.832, -14.441], [-1.852, 1.948, -14.52], [-1.913, 9.687, -14.452], [-9.633, 13.468, -14.56], [-5.942, 9.553, -14.454], [-5.76, 13.434, -14.365], [-1.913, 3.858, -13.02], [-1.89, 7.748, -12.975], [1.945, 3.854, -13.005], [-5.794, 7.69, -12.89], [-9.614, 11.58, -12.934], [-5.78, 11.478, -12.882], [0.007, 3.872, -11.646], [-3.818, 3.866, -11.617], [-3.819, 7.7, -11.603], [-0.012, 0.033, -11.579], [-3.851, 11.513, -11.511], [-7.708, 11.55, -11.53], [0.014, 5.783, -10.25], [-3.83, 5.778, -10.23], [0.009, 1.964, -10.236], [-3.844, 9.588, -10.181], [-7.687, 13.494, -10.204], [-7.713, 9.615, -10.183], [-1.906, 5.775, -8.87], [-1.917, 1.938, -8.872], [-1.903, 9.611, -8.85], [1.921, 1.942, -8.854], [-5.775, 9.607, -8.834], [-5.78, 13.471, -8.823], [-1.919, 3.855, -7.499], [1.923, 3.865, -7.494], [-1.911, 7.689, -7.49], [-9.62, 11.557, -7.481], [-5.766, 7.684, -7.478], [-5.773, 11.537, -7.476], [-7.69, 7.691, -6.12], [-7.696, 11.541, -6.119], [-3.837, 3.847, -6.125], [-3.836, 7.692, -6.124], [-11.544, 11.542, -6.124], [0.0, 3.848, -6.128], [-7.693, 9.616, -4.76], [-7.693, 13.462, -4.76], [-3.846, 5.77, -4.76], [-3.846, 9.616, -4.76], [0.0, 1.923, -4.76], [0.0, 5.77, -4.76], [-5.77, 5.77, -3.4], [-5.77, 9.616, -3.4], [-1.923, 1.923, -3.4], [-1.923, 5.77, -3.4], [-9.616, 9.616, -3.4], [-9.616, 13.462, -3.4], [-5.77, 7.693, -2.04], [-5.77, 11.539, -2.04], [-1.923, 3.846, -2.04], [-1.923, 7.693, -2.04], [-9.616, 11.539, -2.04], [1.923, 3.846, -2.04], [-3.846, 3.846, -0.68], [-3.846, 7.693, -0.68], [-11.539, 11.539, -0.68], [0.0, 3.846, -0.68], [-7.693, 7.693, -0.68], [-7.693, 11.539, -0.68], [-3.846, 5.77, 0.68], [-3.846, 9.616, 0.68], [0.0, 1.923, 0.68], [0.0, 5.77, 0.68], [-7.693, 9.616, 0.68], [-7.693, 13.462, 0.68], [-1.923, 1.923, 2.04], [-1.923, 5.77, 2.04], [-9.616, 9.616, 2.04], [-9.616, 13.462, 2.04], [-5.77, 5.77, 2.04], [-5.77, 9.616, 2.04], [-1.923, 3.846, 3.4], [-1.923, 7.693, 3.4], [-9.616, 11.539, 3.4], [1.923, 3.846, 3.4], [-5.77, 7.693, 3.4], [-5.77, 11.539, 3.4], [-11.539, 11.539, 4.76], [0.0, 3.846, 4.76], [-7.693, 7.693, 4.76], [-7.693, 11.539, 4.76], [-3.846, 3.846, 4.76], [-3.846, 7.693, 4.76], [0.01, 1.92, 6.129], [0.006, 5.767, 6.117], [-7.707, 9.615, 6.126], [-7.704, 13.462, 6.129], [-3.846, 5.77, 6.122], [-3.851, 9.616, 6.125], [-1.914, 5.763, 7.473], [1.927, 5.749, 7.479], [-5.781, 9.605, 7.481], [-5.771, 5.787, 7.484], [-9.634, 9.628, 7.496], [-9.615, 13.445, 7.517], [-1.897, 3.828, 8.822], [-1.932, 7.697, 8.814], [-5.799, 11.533, 8.823], [1.954, 3.837, 8.864], [-5.779, 7.698, 8.878], [-9.642, 11.525, 8.912], [0.012, 7.676, 10.165], [0.019, 3.828, 10.219], [-3.895, 11.55, 10.196], [-7.696, 11.526, 10.239], [-3.833, 7.687, 10.213], [-0.012, 0.017, 10.306], [0.006, 5.768, 11.726], [-3.766, 5.752, 11.712], [0.105, 1.96, 11.837], [-3.848, 9.607, 11.72], [-7.716, 13.441, 11.801], [-7.786, 9.567, 11.778], [-5.865, 11.432, 12.116], [-1.899, 7.843, 12.064], [1.992, 3.878, 12.294], [-1.902, 3.866, 12.176], [-11.282, 11.573, 14.014], [-7.889, 11.445, 13.941], [-3.969, 11.308, 13.947], [-5.026, 6.668, 14.138], [-5.846, 9.252, 13.812], [-9.68, 9.489, 13.975], [-1.815, 6.09, 14.025], [1.807, 5.846, 14.081], [-0.056, 3.87, 14.087], [-3.775, 4.206, 14.068], [-3.169, 8.631, 14.201], [-9.581, 13.547, 14.114], [-7.708, 13.354, 16.09], [-9.627, 11.446, 16.132], [-7.793, 9.343, 16.051], [-5.893, 11.275, 15.982], [1.451, 3.641, 16.283], [-0.365, 1.688, 16.178], [-1.408, 8.313, 16.24], [-3.316, 6.391, 16.208], [-1.843, 4.024, 16.163], [0.048, 5.979, 16.079], [-4.834, 8.737, 16.327], [-6.72, 6.784, 16.321], [-7.786, 11.267, 18.17], [-9.743, 9.388, 18.11], [-4.648, 10.804, 18.367], [-6.527, 8.817, 18.435], [-11.421, 11.566, 18.191], [-9.578, 13.474, 18.275], [-1.514, 6.177, 18.263], [-3.418, 4.271, 18.307], [1.53, 5.658, 18.389], [-0.374, 3.675, 18.431], [-4.886, 6.59, 18.383], [-3.005, 8.551, 18.352], [-8.352, 9.017, 20.397], [-6.361, 10.901, 20.43], [-4.618, 8.648, 20.461], [-6.613, 6.774, 20.502], [-7.734, 13.306, 20.283], [-9.668, 11.391, 20.294], [-2.172, 3.564, 20.666], [-0.342, 5.62, 20.6], [1.388, 3.505, 20.44], [-0.427, 1.483, 20.37], [-1.237, 8.302, 20.4], [-3.072, 6.298, 20.482]]}, "structure_relaxed_in_r2scan": {"lattice_angstrom": [[3.846, 3.846, 0.0], [-11.539, 11.539, 0.0], [-0.54, -2.441, 39.219]], "species": ["Zn", "Zn", "Au", "Zn", "Zn", "Au", "Zn", "Zn", "Au", "Au", "Au", "Au", "Zn", "Zn", "Zn", "Au", "Au", "Au", "Au", "Au", "Au", "Si", "Si", "Si", "Si", "Si", "Si", "Si", "Si", "Si", "Si", "Si", "Si", "Si", "Si", "Si", "Si", "Si", "Si", "Si", "Si", "Si", "Si", "Si", "Si", "Si", "Si", "Si", "Si", "Si", "Si", "Si", "Si", "Si", "Si", "Si", "Si", "Si", "Si", "Si", "Si", "Si", "Si", "Si", "Si", "Si", "Si", "Si", "Si", "Si", "Si", "Si", "Si", "Si", "Si", "Si", "Si", "Si", "Si", "Si", "Si", "Si", "Si", "Si", "Si", "Si", "Si", "Si", "Si", "Si", "Si", "Si", "Si", "Si", "Si", "Si", "Si", "Si", "Si", "Si", "Si", "Si", "Si", "Si", "Si", "Si", "Si", "Si", "Si", "Si", "Si", "Si", "Si", "Si", "Si", "Si", "Si", "Si", "Si", "Si", "Si", "Si", "Si", "Si", "Si", "Si", "Si", "Si", "Si", "Au", "Au", "Au", "Au", "Au", "Au", "Zn", "Zn", "Zn", "Zn", "Au", "Au", "Au", "Au", "Zn", "Zn", "Au", "Au", "Zn", "Zn", "Zn", "Zn", "Au", "Zn", "Au", "Zn", "Au", "Zn", "Au", "Zn", "Au", "Zn", "Au", "Zn", "Au", "Zn", "Au", "Zn", "Au", "Zn", "Au", "Zn", "Au", "Zn", "Au", "Zn", "Au", "Zn", "Au", "Zn", "Au", "Zn", "Au", "Zn", "Au", "Zn", "Au", "Zn"], "cartesian_positions_angstrom": [[-5.819, 11.223, -16.84], [-0.081, 2.11, -16.713], [-7.402, 13.493, -16.776], [-9.542, 11.796, -16.82], [-6.07, 7.258, -16.693], [-7.879, 9.462, -16.707], [-3.624, 6.277, -16.358], [0.044, 5.657, -16.399], [1.858, 3.867, -16.8], [-4.078, 9.049, -16.61], [-2.093, 3.94, -16.469], [-1.361, 7.869, -16.412], [-3.997, 11.338, -14.857], [0.043, 0.007, -14.982], [-7.701, 11.564, -14.929], [-1.854, 5.814, -14.409], [-1.818, 1.933, -14.51], [-1.942, 9.671, -14.436], [-9.639, 13.49, -14.552], [-5.971, 9.564, -14.42], [-5.742, 13.454, -14.336], [-1.912, 3.84, -13.004], [-1.896, 7.735, -12.963], [1.941, 3.864, -12.977], [-5.794, 7.677, -12.888], [-9.622, 11.605, -12.922], [-5.79, 11.494, -12.866], [0.004, 3.863, -11.634], [-3.82, 3.852, -11.622], [-3.825, 7.696, -11.605], [-0.016, 0.032, -11.568], [-3.853, 11.52, -11.514], [-7.715, 11.558, -11.523], [0.012, 5.779, -10.252], [-3.83, 5.768, -10.241], [0.007, 1.962, -10.225], [-3.849, 9.585, -10.188], [-7.683, 13.496, -10.192], [-7.717, 9.616, -10.18], [-1.909, 5.774, -8.874], [-1.922, 1.938, -8.869], [-1.905, 9.608, -8.859], [1.92, 1.942, -8.848], [-5.777, 9.608, -8.836], [-5.778, 13.471, -8.814], [-1.921, 3.856, -7.499], [1.924, 3.866, -7.491], [-1.912, 7.688, -7.494], [-9.618, 11.558, -7.476], [-5.768, 7.68, -7.484], [-5.772, 11.534, -7.474], [-7.69, 7.69, -6.121], [-7.695, 11.541, -6.118], [-3.84, 3.847, -6.127], [-3.839, 7.693, -6.128], [-11.544, 11.543, -6.122], [-0.001, 3.849, -6.129], [-7.693, 9.616, -4.76], [-7.693, 13.462, -4.76], [-3.846, 5.77, -4.76], [-3.846, 9.616, -4.76], [0.0, 1.923, -4.76], [0.0, 5.77, -4.76], [-5.77, 5.77, -3.4], [-5.77, 9.616, -3.4], [-1.923, 1.923, -3.4], [-1.923, 5.77, -3.4], [-9.616, 9.616, -3.4], [-9.616, 13.462, -3.4], [-5.77, 7.693, -2.04], [-5.77, 11.539, -2.04], [-1.923, 3.846, -2.04], [-1.923, 7.693, -2.04], [-9.616, 11.539, -2.04], [1.923, 3.846, -2.04], [-3.846, 3.846, -0.68], [-3.846, 7.693, -0.68], [-11.539, 11.539, -0.68], [0.0, 3.846, -0.68], [-7.693, 7.693, -0.68], [-7.693, 11.539, -0.68], [-3.846, 5.77, 0.68], [-3.846, 9.616, 0.68], [0.0, 1.923, 0.68], [0.0, 5.77, 0.68], [-7.693, 9.616, 0.68], [-7.693, 13.462, 0.68], [-1.923, 1.923, 2.04], [-1.923, 5.77, 2.04], [-9.616, 9.616, 2.04], [-9.616, 13.462, 2.04], [-5.77, 5.77, 2.04], [-5.77, 9.616, 2.04], [-1.923, 3.846, 3.4], [-1.923, 7.693, 3.4], [-9.616, 11.539, 3.4], [1.923, 3.846, 3.4], [-5.77, 7.693, 3.4], [-5.77, 11.539, 3.4], [-11.539, 11.539, 4.76], [0.0, 3.846, 4.76], [-7.693, 7.693, 4.76], [-7.693, 11.539, 4.76], [-3.846, 3.846, 4.76], [-3.846, 7.693, 4.76], [0.01, 1.919, 6.127], [0.01, 5.768, 6.112], [-7.704, 9.616, 6.128], [-7.704, 13.463, 6.13], [-3.846, 5.773, 6.12], [-3.85, 9.619, 6.128], [-1.91, 5.769, 7.464], [1.93, 5.75, 7.476], [-5.78, 9.611, 7.488], [-5.768, 5.796, 7.487], [-9.632, 9.628, 7.496], [-9.619, 13.448, 7.516], [-1.891, 3.838, 8.814], [-1.928, 7.701, 8.807], [-5.799, 11.542, 8.83], [1.95, 3.843, 8.866], [-5.779, 7.707, 8.888], [-9.644, 11.528, 8.908], [0.021, 7.679, 10.146], [0.016, 3.827, 10.219], [-3.896, 11.552, 10.204], [-7.701, 11.538, 10.236], [-3.822, 7.698, 10.206], [-0.013, 0.0, 10.293], [0.022, 5.783, 11.708], [-3.744, 5.752, 11.684], [0.098, 1.948, 11.819], [-3.837, 9.602, 11.72], [-7.713, 13.446, 11.802], [-7.82, 9.58, 11.77], [-5.873, 11.403, 12.12], [-1.882, 7.834, 12.088], [1.985, 3.889, 12.3], [-1.886, 3.864, 12.217], [-11.275, 11.562, 14.018], [-7.88, 11.457, 13.943], [-4.008, 11.301, 13.954], [-5.059, 6.631, 14.114], [-5.856, 9.213, 13.768], [-9.673, 9.489, 13.954], [-1.837, 6.032, 13.999], [1.829, 5.822, 14.091], [-0.047, 3.873, 14.108], [-3.804, 4.162, 14.057], [-3.211, 8.613, 14.174], [-9.582, 13.535, 14.081], [-7.7, 13.346, 16.081], [-9.626, 11.437, 16.121], [-7.824, 9.326, 16.065], [-5.918, 11.249, 15.991], [1.454, 3.619, 16.283], [-0.359, 1.662, 16.186], [-1.471, 8.246, 16.192], [-3.374, 6.33, 16.171], [-1.896, 3.981, 16.167], [0.012, 5.938, 16.069], [-4.827, 8.757, 16.307], [-6.675, 6.786, 16.307], [-7.817, 11.265, 18.178], [-9.77, 9.367, 18.139], [-4.571, 10.867, 18.363], [-6.447, 8.872, 18.424], [-11.407, 11.543, 18.195], [-9.586, 13.476, 18.268], [-1.573, 6.161, 18.228], [-3.48, 4.234, 18.291], [1.576, 5.668, 18.369], [-0.37, 3.715, 18.404], [-4.862, 6.616, 18.38], [-2.987, 8.575, 18.313], [-8.272, 9.077, 20.375], [-6.286, 10.946, 20.399], [-4.531, 8.719, 20.443], [-6.54, 6.841, 20.51], [-7.781, 13.3, 20.293], [-9.71, 11.387, 20.303], [-2.154, 3.584, 20.665], [-0.349, 5.671, 20.56], [1.346, 3.544, 20.42], [-0.436, 1.492, 20.374], [-1.266, 8.331, 20.389], [-3.071, 6.28, 20.462]]}}, {"contact_face": "(111)", "contact_strains_percent": [3.7, -0.2], "area_angstrom2": 88.8, "formula": "Au40Si108Zn34", "electron_barrier_eV": 0.66, "hole_barrier_eV": 0.45, "interface_energy_J_per_m2": 0.69, "k_mesh": [4, 2, 1], "largest_force_eV_per_angstrom": 0.037, "relaxation_settled": true, "thickest_mixed_layer_angstrom": 0.0, "contact_atoms": 74, "contact_atoms_over_3.6_angstrom_from_the_semiconductors": 49, "structure_from_the_learned_potential": {"lattice_angstrom": [[-7.693, 0.0, 0.0], [-3.846, -11.539, 0.0], [-1.887, 1.39, 38.612]], "species": ["Zn", "Zn", "Zn", "Zn", "Zn", "Au", "Au", "Au", "Au", "Zn", "Zn", "Zn", "Zn", "Au", "Au", "Au", "Au", "Au", "Au", "Si", "Si", "Si", "Si", "Si", "Si", "Si", "Si", "Si", "Si", "Si", "Si", "Si", "Si", "Si", "Si", "Si", "Si", "Si", "Si", "Si", "Si", "Si", "Si", "Si", "Si", "Si", "Si", "Si", "Si", "Si", "Si", "Si", "Si", "Si", "Si", "Si", "Si", "Si", "Si", "Si", "Si", "Si", "Si", "Si", "Si", "Si", "Si", "Si", "Si", "Si", "Si", "Si", "Si", "Si", "Si", "Si", "Si", "Si", "Si", "Si", "Si", "Si", "Si", "Si", "Si", "Si", "Si", "Si", "Si", "Si", "Si", "Si", "Si", "Si", "Si", "Si", "Si", "Si", "Si", "Si", "Si", "Si", "Si", "Si", "Si", "Si", "Si", "Si", "Si", "Si", "Si", "Si", "Si", "Si", "Si", "Si", "Si", "Si", "Si", "Si", "Si", "Si", "Si", "Si", "Si", "Si", "Si", "Au", "Au", "Au", "Au", "Au", "Au", "Zn", "Zn", "Zn", "Zn", "Zn", "Au", "Au", "Au", "Au", "Zn", "Zn", "Zn", "Zn", "Zn", "Au", "Au", "Au", "Au", "Au", "Zn", "Zn", "Zn", "Zn", "Zn", "Au", "Au", "Au", "Au", "Au", "Zn", "Zn", "Zn", "Zn", "Zn", "Au", "Au", "Au", "Au", "Au", "Zn", "Zn", "Zn", "Zn", "Zn", "Au", "Au", "Au", "Au", "Au"], "cartesian_positions_angstrom": [[-5.952, -7.728, -15.548], [-6.17, -3.012, -15.722], [-2.328, -0.914, -15.586], [-2.161, -5.534, -15.525], [-9.874, -9.885, -15.587], [-7.45, -0.584, -14.978], [-3.611, -3.3, -15.012], [-7.312, -9.945, -14.717], [-7.277, -5.486, -14.713], [-4.148, -9.436, -13.954], [-4.166, -5.946, -13.919], [-4.386, -1.141, -13.888], [-8.16, -2.808, -13.962], [-9.721, -7.684, -13.188], [-5.851, -7.709, -12.989], [-5.682, -3.717, -13.09], [-1.845, -0.101, -13.069], [-1.941, -4.627, -12.941], [-9.627, -10.744, -12.964], [-7.826, -7.686, -11.622], [-3.863, -7.688, -11.579], [-3.823, -3.896, -11.563], [-7.65, -11.503, -11.62], [-7.643, -3.862, -11.625], [-11.506, -11.468, -11.57], [-3.799, -1.916, -10.264], [-7.645, -1.911, -10.27], [-7.707, -5.784, -10.236], [-7.711, -9.585, -10.23], [-3.864, -5.784, -10.176], [-3.86, -9.589, -10.176], [-1.882, -1.901, -8.885], [-5.732, -1.934, -8.883], [-1.921, -5.756, -8.84], [-5.796, -5.785, -8.84], [-9.615, -9.615, -8.835], [-5.796, -9.59, -8.841], [-1.916, -3.821, -7.498], [-5.763, -0.014, -7.497], [-1.918, 0.009, -7.499], [-5.766, -3.846, -7.498], [-9.61, -7.686, -7.48], [-5.781, -7.687, -7.464], [-7.698, -7.692, -6.108], [-7.688, -3.84, -6.13], [-3.845, -7.692, -6.12], [-3.843, -3.841, -6.131], [-3.841, -0.005, -6.13], [0.004, -0.003, -6.13], [-7.693, -5.77, -4.76], [-7.693, -1.923, -4.76], [-3.846, -5.77, -4.76], [-3.846, -1.923, -4.76], [-7.693, -9.616, -4.76], [-3.846, -9.616, -4.76], [-5.77, -9.616, -3.4], [-5.77, -5.77, -3.4], [-9.616, -9.616, -3.4], [-1.923, -5.77, -3.4], [-1.923, -1.923, -3.4], [-5.77, -1.923, -3.4], [-5.77, -7.693, -2.04], [-5.77, -3.846, -2.04], [-9.616, -7.693, -2.04], [-1.923, -3.846, -2.04], [-1.923, 0.0, -2.04], [-5.77, 0.0, -2.04], [0.0, 0.0, -0.68], [-3.846, -7.693, -0.68], [-3.846, 0.0, -0.68], [-7.693, -7.693, -0.68], [-7.693, -3.846, -0.68], [-3.846, -3.846, -0.68], [-3.846, -9.616, 0.68], [-3.846, -5.77, 0.68], [-7.693, -9.616, 0.68], [-7.693, -5.77, 0.68], [-7.693, -1.923, 0.68], [-3.846, -1.923, 0.68], [-5.77, -1.923, 2.04], [-9.616, -9.616, 2.04], [-1.923, -1.923, 2.04], [-5.77, -9.616, 2.04], [-5.77, -5.77, 2.04], [-1.923, -5.77, 2.04], [-5.77, 0.0, 3.4], [-9.616, -7.693, 3.4], [-1.923, 0.0, 3.4], [-5.77, -7.693, 3.4], [-5.77, -3.846, 3.4], [-1.923, -3.846, 3.4], [-3.846, -3.846, 4.76], [-3.846, 0.0, 4.76], [-7.693, -3.846, 4.76], [0.0, 0.0, 4.76], [-3.846, -7.693, 4.76], [-7.693, -7.693, 4.76], [-3.839, -1.923, 6.105], [-7.695, -9.604, 6.121], [-7.702, -1.924, 6.127], [-3.855, -9.616, 6.131], [-3.844, -5.781, 6.116], [-7.702, -5.774, 6.137], [-5.753, -1.923, 7.458], [-5.759, -5.792, 7.476], [-9.616, -9.601, 7.482], [-1.943, -1.935, 7.496], [-1.945, -5.792, 7.507], [-5.785, -9.605, 7.498], [-5.692, -3.854, 8.796], [-9.568, -11.536, 8.808], [-1.953, -3.867, 8.864], [-5.812, -11.536, 8.846], [-9.681, -7.71, 8.9], [-5.803, -7.69, 8.888], [-7.631, -3.894, 10.081], [-11.517, -11.509, 10.093], [-3.863, -0.012, 10.281], [-3.855, -3.86, 10.302], [-7.748, -7.717, 10.249], [-3.914, -7.701, 10.316], [-7.511, -1.932, 11.309], [-7.684, -5.739, 11.518], [-3.947, -9.703, 11.585], [-3.924, -5.777, 11.715], [-3.786, -1.924, 11.686], [-7.801, -9.619, 11.66], [-1.577, -2.015, 12.922], [-1.864, -5.051, 12.914], [-5.845, -10.368, 13.009], [-5.872, -1.91, 13.05], [-9.789, -9.487, 13.1], [-5.938, -5.95, 13.163], [-7.331, -8.438, 13.987], [-3.521, -6.419, 14.301], [-7.541, -0.068, 14.049], [-7.485, -3.734, 14.069], [-3.632, -1.693, 14.306], [-4.79, -4.036, 15.027], [-8.354, -10.896, 15.114], [-4.295, -8.813, 14.912], [-8.125, -6.243, 15.141], [-9.53, -8.463, 15.726], [-2.116, -3.885, 15.47], [-5.596, -6.479, 15.959], [-5.965, -1.679, 15.706], [-5.779, -11.147, 15.639], [-6.886, -8.769, 16.639], [-2.912, -6.19, 16.91], [-7.235, -3.939, 16.721], [-3.148, -1.769, 16.816], [-10.89, -10.971, 16.666], [-8.06, -6.419, 17.793], [-4.461, -4.054, 17.635], [-8.318, -1.649, 17.461], [-8.276, -11.019, 17.748], [-4.354, -8.558, 17.561], [-5.634, -10.889, 18.381], [-9.524, -8.744, 18.414], [-5.44, -6.325, 18.668], [-1.846, -3.953, 18.476], [-5.739, -1.798, 18.352], [-6.87, -8.61, 19.341], [-2.818, -6.361, 19.658], [-6.848, -4.084, 19.396], [-3.146, -1.588, 19.439], [-10.741, -11.036, 19.399], [-8.163, -1.873, 20.234], [-8.137, -10.734, 20.427], [-4.272, -8.672, 20.255], [-7.911, -6.346, 20.437], [-4.213, -4.057, 20.324], [-5.525, -11.068, 21.024], [-9.386, -8.496, 21.196], [-5.259, -6.36, 21.46], [-1.624, -4.119, 21.202], [-5.57, -1.601, 20.994], [-6.672, -4.126, 22.104], [-3.009, -1.843, 22.057], [-10.687, -10.805, 22.086], [-6.706, -8.565, 22.093], [-2.788, -6.312, 22.523]]}, "structure_relaxed_in_r2scan": {"lattice_angstrom": [[-7.693, 0.0, 0.0], [-3.846, -11.539, 0.0], [-2.176, 1.49, 38.69]], "species": ["Zn", "Zn", "Zn", "Zn", "Zn", "Au", "Au", "Au", "Au", "Zn", "Zn", "Zn", "Zn", "Au", "Au", "Au", "Au", "Au", "Au", "Si", "Si", "Si", "Si", "Si", "Si", "Si", "Si", "Si", "Si", "Si", "Si", "Si", "Si", "Si", "Si", "Si", "Si", "Si", "Si", "Si", "Si", "Si", "Si", "Si", "Si", "Si", "Si", "Si", "Si", "Si", "Si", "Si", "Si", "Si", "Si", "Si", "Si", "Si", "Si", "Si", "Si", "Si", "Si", "Si", "Si", "Si", "Si", "Si", "Si", "Si", "Si", "Si", "Si", "Si", "Si", "Si", "Si", "Si", "Si", "Si", "Si", "Si", "Si", "Si", "Si", "Si", "Si", "Si", "Si", "Si", "Si", "Si", "Si", "Si", "Si", "Si", "Si", "Si", "Si", "Si", "Si", "Si", "Si", "Si", "Si", "Si", "Si", "Si", "Si", "Si", "Si", "Si", "Si", "Si", "Si", "Si", "Si", "Si", "Si", "Si", "Si", "Si", "Si", "Si", "Si", "Si", "Si", "Au", "Au", "Au", "Au", "Au", "Au", "Zn", "Zn", "Zn", "Zn", "Zn", "Au", "Au", "Au", "Au", "Zn", "Zn", "Zn", "Zn", "Zn", "Au", "Au", "Au", "Au", "Au", "Zn", "Zn", "Zn", "Zn", "Zn", "Au", "Au", "Au", "Au", "Au", "Zn", "Zn", "Zn", "Zn", "Zn", "Au", "Au", "Au", "Au", "Au", "Zn", "Zn", "Zn", "Zn", "Zn", "Au", "Au", "Au", "Au", "Au"], "cartesian_positions_angstrom": [[-5.727, -7.773, -15.663], [-6.063, -2.961, -15.729], [-2.207, -1.004, -15.638], [-2.078, -5.65, -15.421], [-9.756, -9.835, -15.496], [-7.358, -0.632, -14.995], [-3.539, -3.312, -15.029], [-7.14, -9.95, -14.786], [-7.084, -5.471, -14.827], [-4.244, -9.596, -14.04], [-4.301, -5.851, -14.019], [-4.408, -1.151, -13.952], [-8.234, -2.816, -14.008], [-9.708, -7.693, -13.146], [-5.857, -7.749, -13.083], [-5.725, -3.663, -13.089], [-1.878, -0.178, -13.079], [-2.018, -4.579, -12.888], [-9.661, -10.802, -12.929], [-7.779, -7.681, -11.617], [-3.908, -7.681, -11.61], [-3.916, -3.863, -11.502], [-7.672, -11.512, -11.592], [-7.688, -3.858, -11.602], [-11.574, -11.496, -11.538], [-3.83, -1.897, -10.226], [-7.674, -1.922, -10.245], [-7.717, -5.783, -10.232], [-7.714, -9.583, -10.23], [-3.89, -5.79, -10.181], [-3.879, -9.58, -10.192], [-1.908, -1.901, -8.863], [-5.763, -1.933, -8.861], [-1.938, -5.759, -8.849], [-5.814, -5.788, -8.826], [-9.629, -9.614, -8.85], [-5.804, -9.589, -8.834], [-1.929, -3.831, -7.496], [-5.778, -0.004, -7.496], [-1.926, 0.013, -7.491], [-5.775, -3.848, -7.489], [-9.62, -7.687, -7.491], [-5.791, -7.691, -7.455], [-7.711, -7.693, -6.109], [-7.699, -3.845, -6.127], [-3.849, -7.692, -6.121], [-3.85, -3.844, -6.127], [-3.852, -0.0, -6.129], [-0.004, 0.0, -6.125], [-7.693, -5.77, -4.76], [-7.693, -1.923, -4.76], [-3.846, -5.77, -4.76], [-3.846, -1.923, -4.76], [-7.693, -9.616, -4.76], [-3.846, -9.616, -4.76], [-5.77, -9.616, -3.4], [-5.77, -5.77, -3.4], [-9.616, -9.616, -3.4], [-1.923, -5.77, -3.4], [-1.923, -1.923, -3.4], [-5.77, -1.923, -3.4], [-5.77, -7.693, -2.04], [-5.77, -3.846, -2.04], [-9.616, -7.693, -2.04], [-1.923, -3.846, -2.04], [-1.923, 0.0, -2.04], [-5.77, 0.0, -2.04], [0.0, 0.0, -0.68], [-3.846, -7.693, -0.68], [-3.846, 0.0, -0.68], [-7.693, -7.693, -0.68], [-7.693, -3.846, -0.68], [-3.846, -3.846, -0.68], [-3.846, -9.616, 0.68], [-3.846, -5.77, 0.68], [-7.693, -9.616, 0.68], [-7.693, -5.77, 0.68], [-7.693, -1.923, 0.68], [-3.846, -1.923, 0.68], [-5.77, -1.923, 2.04], [-9.616, -9.616, 2.04], [-1.923, -1.923, 2.04], [-5.77, -9.616, 2.04], [-5.77, -5.77, 2.04], [-1.923, -5.77, 2.04], [-5.77, 0.0, 3.4], [-9.616, -7.693, 3.4], [-1.923, 0.0, 3.4], [-5.77, -7.693, 3.4], [-5.77, -3.846, 3.4], [-1.923, -3.846, 3.4], [-3.846, -3.846, 4.76], [-3.846, 0.0, 4.76], [-7.693, -3.846, 4.76], [0.0, 0.0, 4.76], [-3.846, -7.693, 4.76], [-7.693, -7.693, 4.76], [-3.825, -1.923, 6.103], [-7.687, -9.608, 6.118], [-7.695, -1.927, 6.129], [-3.844, -9.622, 6.126], [-3.831, -5.781, 6.113], [-7.692, -5.774, 6.139], [-5.739, -1.927, 7.447], [-5.741, -5.796, 7.474], [-9.605, -9.614, 7.48], [-1.931, -1.945, 7.501], [-1.933, -5.794, 7.508], [-5.772, -9.622, 7.488], [-5.668, -3.851, 8.784], [-9.562, -11.554, 8.807], [-1.937, -3.875, 8.871], [-5.796, -11.548, 8.845], [-9.649, -7.721, 8.884], [-5.763, -7.708, 8.863], [-7.602, -3.897, 10.073], [-11.509, -11.532, 10.108], [-3.849, -0.042, 10.272], [-3.842, -3.87, 10.304], [-7.702, -7.738, 10.21], [-3.879, -7.72, 10.294], [-7.532, -1.952, 11.333], [-7.598, -5.772, 11.464], [-3.86, -9.707, 11.575], [-3.883, -5.802, 11.68], [-3.8, -1.944, 11.69], [-7.728, -9.641, 11.606], [-1.583, -2.114, 12.97], [-1.803, -5.273, 12.875], [-5.79, -10.278, 12.999], [-5.911, -1.856, 13.092], [-9.689, -9.488, 13.087], [-5.892, -6.02, 13.15], [-7.264, -8.372, 14.004], [-3.503, -6.315, 14.422], [-7.45, 0.09, 14.118], [-7.443, -3.842, 14.034], [-3.643, -1.706, 14.353], [-4.865, -4.026, 15.014], [-8.337, -10.892, 15.125], [-4.404, -8.686, 14.885], [-8.167, -6.247, 15.198], [-9.597, -8.484, 15.693], [-2.142, -3.838, 15.353], [-5.63, -6.434, 15.999], [-6.008, -1.614, 15.756], [-5.756, -11.185, 15.629], [-6.947, -8.763, 16.623], [-2.884, -6.202, 17.0], [-7.336, -3.844, 16.656], [-3.122, -1.741, 16.871], [-10.938, -10.879, 16.728], [-8.026, -6.355, 17.802], [-4.447, -4.065, 17.604], [-8.29, -1.568, 17.563], [-8.298, -11.028, 17.763], [-4.397, -8.499, 17.548], [-5.68, -10.816, 18.441], [-9.54, -8.742, 18.408], [-5.444, -6.297, 18.758], [-1.869, -3.886, 18.502], [-5.704, -1.816, 18.409], [-6.923, -8.563, 19.306], [-2.89, -6.332, 19.714], [-6.894, -4.094, 19.323], [-3.09, -1.554, 19.523], [-10.729, -11.039, 19.469], [-8.1, -1.879, 20.302], [-8.138, -10.675, 20.448], [-4.289, -8.71, 20.226], [-7.972, -6.327, 20.414], [-4.264, -3.986, 20.318], [-5.552, -11.13, 21.092], [-9.462, -8.431, 21.221], [-5.328, -6.294, 21.522], [-1.684, -4.124, 21.191], [-5.555, -1.509, 21.063], [-6.741, -4.016, 22.028], [-3.104, -1.99, 22.152], [-10.799, -10.59, 22.18], [-6.713, -8.532, 22.008], [-2.904, -6.229, 22.586]]}}, {"contact_face": "(100)", "contact_strains_percent": [-3.4, -3.4], "area_angstrom2": 74.0, "formula": "Au39Si89Zn33", "electron_barrier_eV": 0.67, "hole_barrier_eV": 0.45, "interface_energy_J_per_m2": 0.78, "rough_electron_barriers_at_the_semiconductors_upper_and_lower_faces_from_the_field_in_its_middle_eV": [0.72, 0.62], "k_mesh": [4, 4, 1], "largest_force_eV_per_angstrom": 0.053, "relaxation_settled": true, "thickest_mixed_layer_angstrom": 0.0, "contact_atoms": 72, "contact_atoms_over_3.6_angstrom_from_the_semiconductors": 54, "structure_from_the_learned_potential": {"lattice_angstrom": [[3.846, 7.693, 0.0], [-7.693, 3.846, 0.0], [-1.982, 5.322, 40.416]], "species": ["Zn", "Zn", "Zn", "Zn", "Zn", "Zn", "Zn", "Zn", "Au", "Au", "Au", "Au", "Au", "Au", "Au", "Si", "Si", "Si", "Si", "Si", "Si", "Si", "Si", "Si", "Si", "Si", "Si", "Si", "Si", "Si", "Si", "Si", "Si", "Si", "Si", "Si", "Si", "Si", "Si", "Si", "Si", "Si", "Si", "Si", "Si", "Si", "Si", "Si", "Si", "Si", "Si", "Si", "Si", "Si", "Si", "Si", "Si", "Si", "Si", "Si", "Si", "Si", "Si", "Si", "Si", "Si", "Si", "Si", "Si", "Si", "Si", "Si", "Si", "Si", "Si", "Si", "Si", "Si", "Si", "Si", "Si", "Si", "Si", "Si", "Si", "Si", "Si", "Si", "Si", "Si", "Si", "Si", "Si", "Si", "Si", "Si", "Si", "Si", "Si", "Si", "Si", "Si", "Si", "Si", "Au", "Zn", "Au", "Au", "Au", "Au", "Au", "Au", "Au", "Zn", "Zn", "Zn", "Zn", "Zn", "Zn", "Zn", "Zn", "Au", "Au", "Au", "Au", "Au", "Au", "Au", "Au", "Zn", "Zn", "Zn", "Zn", "Zn", "Zn", "Zn", "Zn", "Au", "Au", "Au", "Au", "Au", "Au", "Au", "Au", "Zn", "Zn", "Zn", "Zn", "Zn", "Zn", "Zn", "Zn", "Au", "Au", "Au", "Au", "Au", "Au", "Au", "Au"], "cartesian_positions_angstrom": [[2.017, 5.367, -15.253], [-2.603, 10.119, -15.215], [1.14, 8.138, -15.24], [-1.631, 7.049, -15.144], [-3.799, 3.427, -15.107], [0.349, 1.454, -15.09], [-0.698, 4.555, -15.107], [-4.676, 5.953, -15.02], [-3.683, 8.025, -13.777], [3.062, 7.244, -13.695], [-0.731, 9.044, -13.687], [1.207, 3.436, -13.572], [0.36, 6.353, -13.342], [-5.658, 4.204, -13.162], [-2.111, 3.589, -13.067], [-0.178, 3.814, -11.637], [-3.922, 3.868, -11.523], [-7.479, 3.846, -11.559], [-0.745, 7.732, -11.483], [-3.166, 7.709, -11.46], [-0.06, 5.761, -10.3], [-3.783, 5.802, -10.208], [-0.017, 1.926, -10.244], [-0.072, 9.617, -10.194], [-3.74, 9.625, -10.212], [1.926, 5.779, -8.965], [-1.947, 1.894, -8.878], [-5.758, 5.812, -8.891], [-1.904, 5.734, -8.801], [-1.916, 9.659, -8.744], [1.921, 3.882, -7.53], [1.916, 7.667, -7.524], [-1.921, 3.804, -7.472], [-1.914, 7.685, -7.458], [-5.762, 3.913, -7.458], [0.013, 7.686, -6.121], [-3.84, 3.852, -6.11], [-3.857, 7.696, -6.131], [-7.707, 3.852, -6.131], [0.014, 3.843, -6.13], [0.0, 9.616, -4.76], [-3.846, 5.77, -4.76], [-3.846, 9.616, -4.76], [0.0, 1.923, -4.76], [0.0, 5.77, -4.76], [1.923, 5.77, -3.4], [-1.923, 1.923, -3.4], [-1.923, 5.77, -3.4], [-1.923, 9.616, -3.4], [-5.77, 5.77, -3.4], [1.923, 7.693, -2.04], [-1.923, 3.846, -2.04], [-1.923, 7.693, -2.04], [-5.77, 3.846, -2.04], [-5.77, 7.693, -2.04], [-3.846, 7.693, -0.68], [-7.693, 3.846, -0.68], [0.0, 3.846, -0.68], [0.0, 7.693, -0.68], [-3.846, 3.846, -0.68], [-3.846, 9.616, 0.68], [0.0, 1.923, 0.68], [0.0, 5.77, 0.68], [0.0, 9.616, 0.68], [-3.846, 5.77, 0.68], [-1.923, 5.77, 2.04], [-1.923, 9.616, 2.04], [-5.77, 5.77, 2.04], [1.923, 5.77, 2.04], [-1.923, 1.923, 2.04], [-1.923, 7.693, 3.4], [-5.77, 3.846, 3.4], [-5.77, 7.693, 3.4], [1.923, 7.693, 3.4], [-1.923, 3.846, 3.4], [0.0, 3.846, 4.76], [0.0, 7.693, 4.76], [-3.846, 3.846, 4.76], [-3.846, 7.693, 4.76], [-3.846, 11.539, 4.76], [-0.016, 5.772, 6.138], [-0.016, 9.617, 6.127], [-3.842, 5.765, 6.12], [-3.834, 9.611, 6.119], [0.005, 1.927, 6.115], [-1.927, 1.986, 7.455], [1.939, 5.755, 7.461], [-5.762, 5.704, 7.474], [-1.947, 5.797, 7.52], [-1.932, 9.58, 7.522], [1.952, 7.738, 8.75], [-5.741, 7.634, 8.792], [-1.969, 3.883, 8.883], [-5.766, 3.797, 8.894], [-1.962, 7.69, 8.955], [0.028, 3.857, 10.124], [0.079, 7.665, 10.154], [-0.035, 0.02, 10.205], [-3.873, 3.842, 10.323], [-3.925, 7.639, 10.318], [0.626, 5.749, 11.377], [-4.644, 9.653, 11.379], [-0.016, 1.984, 11.51], [-3.634, 1.84, 11.539], [-4.232, 5.711, 11.779], [-2.459, 4.584, 13.246], [-1.808, 1.942, 13.152], [-3.689, 8.039, 13.213], [1.164, 2.737, 13.528], [-0.907, 8.811, 13.568], [-5.322, 3.934, 13.706], [2.959, 6.836, 13.652], [-0.084, 5.747, 13.675], [-4.418, 6.022, 15.014], [-3.448, 2.872, 15.218], [-1.994, 6.89, 15.057], [2.082, 4.759, 15.081], [-0.87, 3.669, 15.158], [1.084, 7.833, 15.133], [0.031, 0.985, 15.206], [-2.821, 9.67, 15.18], [-3.718, 7.764, 17.047], [-2.746, 4.91, 16.836], [0.068, 5.791, 16.6], [1.17, 2.863, 16.717], [-5.555, 3.921, 16.662], [-0.852, 8.704, 16.782], [-1.77, 1.904, 17.073], [2.954, 6.702, 16.881], [-2.665, 9.792, 18.496], [-1.661, 6.741, 18.526], [0.972, 7.59, 18.508], [1.884, 4.814, 18.508], [-4.742, 5.737, 18.553], [-3.801, 2.984, 18.51], [-0.726, 3.95, 18.48], [0.291, 0.964, 18.505], [-3.694, 7.75, 20.046], [-2.722, 4.841, 20.161], [0.135, 5.754, 20.379], [1.09, 2.9, 20.307], [-5.626, 3.892, 20.378], [-0.824, 8.721, 20.214], [-1.792, 1.94, 20.031], [3.004, 6.751, 20.114], [-2.827, 9.559, 21.9], [-1.881, 6.847, 21.892], [1.14, 7.8, 21.871], [2.235, 4.811, 21.899], [-4.521, 5.938, 21.902], [-3.582, 2.89, 21.921], [-0.94, 3.732, 21.92], [-0.034, 0.978, 21.884], [-3.652, 7.826, 23.955], [-2.694, 4.914, 23.61], [0.151, 5.754, 23.362], [1.135, 2.894, 23.475], [-5.649, 3.907, 23.338], [-0.821, 8.684, 23.582], [-1.811, 1.863, 23.775], [2.973, 6.737, 23.657]]}, "structure_relaxed_in_r2scan": {"lattice_angstrom": [[3.846, 7.693, 0.0], [-7.693, 3.846, 0.0], [-1.965, 5.283, 40.351]], "species": ["Zn", "Zn", "Zn", "Zn", "Zn", "Zn", "Zn", "Zn", "Au", "Au", "Au", "Au", "Au", "Au", "Au", "Si", "Si", "Si", "Si", "Si", "Si", "Si", "Si", "Si", "Si", "Si", "Si", "Si", "Si", "Si", "Si", "Si", "Si", "Si", "Si", "Si", "Si", "Si", "Si", "Si", "Si", "Si", "Si", "Si", "Si", "Si", "Si", "Si", "Si", "Si", "Si", "Si", "Si", "Si", "Si", "Si", "Si", "Si", "Si", "Si", "Si", "Si", "Si", "Si", "Si", "Si", "Si", "Si", "Si", "Si", "Si", "Si", "Si", "Si", "Si", "Si", "Si", "Si", "Si", "Si", "Si", "Si", "Si", "Si", "Si", "Si", "Si", "Si", "Si", "Si", "Si", "Si", "Si", "Si", "Si", "Si", "Si", "Si", "Si", "Si", "Si", "Si", "Si", "Si", "Au", "Zn", "Au", "Au", "Au", "Au", "Au", "Au", "Au", "Zn", "Zn", "Zn", "Zn", "Zn", "Zn", "Zn", "Zn", "Au", "Au", "Au", "Au", "Au", "Au", "Au", "Au", "Zn", "Zn", "Zn", "Zn", "Zn", "Zn", "Zn", "Zn", "Au", "Au", "Au", "Au", "Au", "Au", "Au", "Au", "Zn", "Zn", "Zn", "Zn", "Zn", "Zn", "Zn", "Zn", "Au", "Au", "Au", "Au", "Au", "Au", "Au", "Au"], "cartesian_positions_angstrom": [[2.008, 5.407, -15.249], [-2.616, 10.151, -15.217], [1.141, 8.234, -15.203], [-1.675, 7.097, -15.106], [-3.787, 3.444, -15.087], [0.36, 1.499, -15.058], [-0.728, 4.566, -15.067], [-4.681, 5.988, -14.952], [-3.725, 8.117, -13.732], [3.069, 7.274, -13.687], [-0.781, 9.084, -13.641], [1.193, 3.505, -13.544], [0.366, 6.43, -13.39], [-5.656, 4.205, -13.12], [-2.09, 3.466, -13.046], [-0.194, 3.789, -11.598], [-3.902, 3.846, -11.527], [-7.494, 3.815, -11.542], [-0.756, 7.69, -11.466], [-3.169, 7.692, -11.451], [-0.063, 5.739, -10.271], [-3.784, 5.787, -10.21], [-0.012, 1.894, -10.23], [-0.065, 9.586, -10.201], [-3.742, 9.597, -10.194], [1.927, 5.762, -8.952], [-1.945, 1.88, -8.875], [-5.754, 5.794, -8.887], [-1.916, 5.722, -8.795], [-1.91, 9.646, -8.746], [1.92, 3.867, -7.526], [1.921, 7.656, -7.521], [-1.923, 3.794, -7.474], [-1.913, 7.676, -7.459], [-5.755, 3.898, -7.46], [0.015, 7.684, -6.121], [-3.839, 3.85, -6.107], [-3.857, 7.694, -6.13], [-7.7, 3.85, -6.131], [0.011, 3.84, -6.13], [0.0, 9.616, -4.76], [-3.846, 5.77, -4.76], [-3.846, 9.616, -4.76], [0.0, 1.923, -4.76], [0.0, 5.77, -4.76], [1.923, 5.77, -3.4], [-1.923, 1.923, -3.4], [-1.923, 5.77, -3.4], [-1.923, 9.616, -3.4], [-5.77, 5.77, -3.4], [1.923, 7.693, -2.04], [-1.923, 3.846, -2.04], [-1.923, 7.693, -2.04], [-5.77, 3.846, -2.04], [-5.77, 7.693, -2.04], [-3.846, 7.693, -0.68], [-7.693, 3.846, -0.68], [0.0, 3.846, -0.68], [0.0, 7.693, -0.68], [-3.846, 3.846, -0.68], [-3.846, 9.616, 0.68], [0.0, 1.923, 0.68], [0.0, 5.77, 0.68], [0.0, 9.616, 0.68], [-3.846, 5.77, 0.68], [-1.923, 5.77, 2.04], [-1.923, 9.616, 2.04], [-5.77, 5.77, 2.04], [1.923, 5.77, 2.04], [-1.923, 1.923, 2.04], [-1.923, 7.693, 3.4], [-5.77, 3.846, 3.4], [-5.77, 7.693, 3.4], [1.923, 7.693, 3.4], [-1.923, 3.846, 3.4], [0.0, 3.846, 4.76], [0.0, 7.693, 4.76], [-3.846, 3.846, 4.76], [-3.846, 7.693, 4.76], [-3.846, 11.539, 4.76], [-0.008, 5.774, 6.143], [-0.014, 9.618, 6.128], [-3.842, 5.764, 6.12], [-3.831, 9.614, 6.126], [0.008, 1.926, 6.119], [-1.926, 1.986, 7.459], [1.943, 5.76, 7.478], [-5.757, 5.709, 7.481], [-1.946, 5.804, 7.518], [-1.924, 9.589, 7.529], [1.956, 7.748, 8.766], [-5.743, 7.634, 8.8], [-1.969, 3.889, 8.878], [-5.752, 3.808, 8.908], [-1.957, 7.695, 8.952], [0.022, 3.854, 10.121], [0.076, 7.66, 10.161], [-0.025, 0.027, 10.217], [-3.848, 3.84, 10.339], [-3.918, 7.65, 10.312], [0.626, 5.744, 11.372], [-4.651, 9.649, 11.363], [-0.022, 1.987, 11.508], [-3.633, 1.838, 11.554], [-4.208, 5.726, 11.778], [-2.425, 4.544, 13.178], [-1.798, 1.9, 13.166], [-3.72, 8.015, 13.256], [1.203, 2.72, 13.499], [-0.928, 8.777, 13.564], [-5.281, 3.921, 13.684], [2.915, 6.802, 13.629], [-0.082, 5.772, 13.66], [-4.421, 5.997, 15.024], [-3.448, 2.864, 15.198], [-1.995, 6.891, 15.068], [2.052, 4.725, 15.104], [-0.842, 3.675, 15.11], [1.078, 7.852, 15.139], [0.026, 0.976, 15.165], [-2.822, 9.694, 15.154], [-3.712, 7.77, 16.989], [-2.729, 4.92, 16.837], [0.051, 5.802, 16.578], [1.14, 2.827, 16.75], [-5.55, 3.924, 16.66], [-0.851, 8.732, 16.826], [-1.782, 1.949, 17.027], [2.916, 6.674, 16.847], [-2.713, 9.782, 18.487], [-1.664, 6.765, 18.506], [0.998, 7.602, 18.467], [1.897, 4.795, 18.475], [-4.736, 5.752, 18.533], [-3.798, 3.012, 18.502], [-0.727, 3.965, 18.451], [0.235, 0.922, 18.478], [-3.696, 7.747, 20.021], [-2.705, 4.869, 20.122], [0.149, 5.753, 20.355], [1.07, 2.887, 20.271], [-5.646, 3.9, 20.345], [-0.807, 8.737, 20.191], [-1.799, 1.96, 20.022], [2.961, 6.738, 20.136], [-2.834, 9.579, 21.868], [-1.886, 6.835, 21.884], [1.131, 7.811, 21.867], [2.251, 4.787, 21.898], [-4.514, 5.921, 21.892], [-3.593, 2.929, 21.918], [-0.954, 3.733, 21.932], [-0.035, 0.977, 21.875], [-3.625, 7.833, 23.871], [-2.695, 4.921, 23.607], [0.176, 5.754, 23.346], [1.138, 2.883, 23.428], [-5.666, 3.909, 23.356], [-0.829, 8.696, 23.516], [-1.827, 1.835, 23.746], [2.977, 6.747, 23.645]]}}, {"contact_face": "(110)", "contact_strains_percent": [5.8, -0.2], "area_angstrom2": 88.8, "formula": "Au42Si108Zn40", "electron_barrier_eV": 0.74, "hole_barrier_eV": 0.38, "interface_energy_J_per_m2": 0.73, "k_mesh": [4, 2, 1], "largest_force_eV_per_angstrom": 0.051, "relaxation_settled": true, "thickest_mixed_layer_angstrom": 0.0, "contact_atoms": 82, "contact_atoms_over_3.6_angstrom_from_the_semiconductors": 60, "structure_from_the_learned_potential": {"lattice_angstrom": [[7.693, 0.0, 0.0], [0.0, 11.539, 0.0], [2.517, -3.918, 40.144]], "species": ["Zn", "Zn", "Zn", "Zn", "Zn", "Zn", "Au", "Au", "Au", "Au", "Au", "Au", "Au", "Au", "Zn", "Au", "Au", "Zn", "Au", "Zn", "Au", "Zn", "Zn", "Si", "Si", "Si", "Si", "Si", "Si", "Si", "Si", "Si", "Si", "Si", "Si", "Si", "Si", "Si", "Si", "Si", "Si", "Si", "Si", "Si", "Si", "Si", "Si", "Si", "Si", "Si", "Si", "Si", "Si", "Si", "Si", "Si", "Si", "Si", "Si", "Si", "Si", "Si", "Si", "Si", "Si", "Si", "Si", "Si", "Si", "Si", "Si", "Si", "Si", "Si", "Si", "Si", "Si", "Si", "Si", "Si", "Si", "Si", "Si", "Si", "Si", "Si", "Si", "Si", "Si", "Si", "Si", "Si", "Si", "Si", "Si", "Si", "Si", "Si", "Si", "Si", "Si", "Si", "Si", "Si", "Si", "Si", "Si", "Si", "Si", "Si", "Si", "Si", "Si", "Si", "Si", "Si", "Si", "Si", "Si", "Si", "Si", "Si", "Si", "Si", "Si", "Si", "Si", "Si", "Si", "Si", "Si", "Zn", "Zn", "Au", "Au", "Zn", "Au", "Zn", "Au", "Zn", "Au", "Au", "Au", "Au", "Au", "Au", "Au", "Zn", "Zn", "Zn", "Au", "Zn", "Zn", "Zn", "Au", "Zn", "Au", "Zn", "Au", "Zn", "Au", "Zn", "Au", "Zn", "Au", "Zn", "Au", "Zn", "Au", "Zn", "Au", "Zn", "Au", "Zn", "Au", "Zn", "Au", "Zn", "Au", "Zn", "Au", "Zn", "Au", "Zn", "Au", "Zn", "Au", "Zn", "Au", "Zn"], "cartesian_positions_angstrom": [[3.267, 7.187, -15.825], [0.418, 3.675, -15.808], [5.706, -0.475, -15.812], [2.854, 1.868, -15.362], [0.429, 9.44, -15.462], [5.745, 5.395, -15.666], [3.17, 9.886, -15.612], [5.429, 2.415, -15.734], [3.171, 4.515, -15.944], [0.705, 6.323, -15.637], [5.801, 8.132, -16.001], [0.392, 1.041, -15.682], [1.826, 3.779, -13.625], [1.984, 8.119, -13.693], [1.859, 11.33, -13.82], [6.835, 4.627, -13.403], [4.643, 6.74, -13.387], [7.093, 7.458, -13.585], [4.349, 0.412, -13.627], [4.425, 3.829, -13.587], [7.022, 10.999, -13.447], [5.009, 9.32, -13.67], [6.507, 2.017, -13.332], [0.595, 3.859, -11.468], [3.238, 7.691, -11.523], [3.158, 3.845, -11.469], [0.697, 7.716, -11.502], [3.176, 0.04, -11.511], [0.678, 11.514, -11.456], [0.144, 5.803, -10.221], [3.714, 5.774, -10.227], [0.097, 1.915, -10.223], [3.762, 9.638, -10.281], [3.683, 1.937, -10.204], [0.154, 9.603, -10.197], [5.775, 5.773, -9.013], [5.748, 1.919, -8.991], [5.782, 9.618, -9.004], [1.93, 5.778, -8.709], [1.895, 1.925, -8.7], [1.976, 9.612, -8.731], [5.768, 3.852, -7.585], [5.772, 7.692, -7.582], [5.77, 11.533, -7.581], [1.916, 3.852, -7.392], [1.941, 7.701, -7.396], [1.928, -0.008, -7.398], [3.884, -0.002, -6.127], [3.878, 3.851, -6.126], [3.892, 7.692, -6.119], [-0.034, -0.005, -6.13], [-0.041, 3.851, -6.121], [-0.027, 7.692, -6.13], [3.846, 1.923, -4.76], [3.846, 5.77, -4.76], [3.846, 9.616, -4.76], [0.0, 1.923, -4.76], [0.0, 5.77, -4.76], [0.0, 9.616, -4.76], [5.77, 9.616, -3.4], [5.77, 1.923, -3.4], [5.77, 5.77, -3.4], [1.923, 9.616, -3.4], [1.923, 1.923, -3.4], [1.923, 5.77, -3.4], [5.77, 11.539, -2.04], [5.77, 3.846, -2.04], [5.77, 7.693, -2.04], [1.923, 11.539, -2.04], [1.923, 3.846, -2.04], [1.923, 7.693, -2.04], [0.0, 7.693, -0.68], [0.0, 0.0, -0.68], [0.0, 3.846, -0.68], [3.846, 7.693, -0.68], [3.846, 0.0, -0.68], [3.846, 3.846, -0.68], [0.0, 9.616, 0.68], [0.0, 1.923, 0.68], [0.0, 5.77, 0.68], [3.846, 9.616, 0.68], [3.846, 1.923, 0.68], [3.846, 5.77, 0.68], [1.923, 5.77, 2.04], [1.923, 9.616, 2.04], [1.923, 1.923, 2.04], [5.77, 5.77, 2.04], [5.77, 9.616, 2.04], [5.77, 1.923, 2.04], [1.923, 7.693, 3.4], [1.923, 11.539, 3.4], [1.923, 3.846, 3.4], [5.77, 7.693, 3.4], [5.77, 11.539, 3.4], [5.77, 3.846, 3.4], [3.846, 3.846, 4.76], [3.846, 7.693, 4.76], [3.846, 0.0, 4.76], [0.0, 3.846, 4.76], [0.0, 7.693, 4.76], [0.0, 0.0, 4.76], [3.888, 5.77, 6.116], [3.877, 9.615, 6.126], [3.88, 1.928, 6.127], [7.66, 5.768, 6.133], [7.658, 9.615, 6.126], [7.649, 1.926, 6.118], [1.923, 9.608, 7.401], [1.91, 1.924, 7.389], [1.939, 5.768, 7.386], [5.766, 9.611, 7.574], [5.768, 1.93, 7.587], [5.762, 5.767, 7.584], [1.908, 11.539, 8.703], [1.958, 7.678, 8.718], [1.925, 3.848, 8.706], [5.75, -0.009, 8.988], [5.782, 7.691, 8.996], [5.754, 3.853, 9.016], [3.697, 0.004, 10.209], [0.146, 7.663, 10.2], [0.1, 11.51, 10.217], [0.129, 3.868, 10.206], [3.754, 7.692, 10.256], [3.694, 3.837, 10.236], [3.21, 9.63, 11.488], [0.682, 5.774, 11.504], [0.699, 9.576, 11.457], [3.146, 1.909, 11.483], [0.573, 1.927, 11.452], [3.221, 5.764, 11.526], [5.081, 7.408, 13.676], [6.662, 11.581, 13.138], [4.628, 4.848, 13.398], [4.45, 10.023, 13.572], [7.089, 5.48, 13.595], [7.132, 9.038, 13.485], [4.348, 1.991, 13.63], [6.784, 2.654, 13.417], [1.968, 9.401, 13.805], [1.764, 1.786, 13.613], [1.953, 6.128, 13.717], [3.248, 7.966, 15.604], [5.594, 0.437, 15.51], [2.99, 2.705, 15.948], [0.562, 4.586, 15.832], [5.812, 6.279, 16.073], [2.995, 11.551, 15.288], [5.653, 3.526, 15.638], [0.534, 7.522, 15.542], [0.575, 10.602, 15.708], [3.247, 5.323, 15.848], [5.808, 9.173, 15.791], [0.368, 1.775, 15.806], [4.404, 10.373, 17.688], [6.931, 11.432, 17.838], [4.522, 4.349, 17.99], [7.119, 5.491, 18.234], [1.943, 0.52, 17.817], [4.581, 1.576, 17.73], [7.115, 8.28, 17.931], [1.956, 9.286, 17.684], [1.894, 6.574, 17.913], [4.424, 7.656, 17.959], [7.008, 2.773, 17.976], [1.82, 3.808, 18.056], [2.99, 8.073, 20.244], [5.586, 9.26, 20.003], [3.132, 2.339, 19.852], [5.586, 3.473, 20.287], [0.517, 10.129, 19.867], [3.115, 10.953, 19.971], [5.486, 6.478, 20.103], [0.378, 7.288, 20.253], [0.506, 4.156, 20.349], [3.052, 5.264, 20.032], [5.596, 0.563, 20.049], [0.556, 1.4, 19.927], [1.757, 6.08, 22.22], [4.14, 7.184, 22.566], [1.665, 0.205, 22.113], [4.228, 1.468, 22.153], [6.555, 8.166, 22.503], [1.468, 8.985, 22.208], [4.233, 4.44, 22.363], [6.792, 5.405, 22.203], [6.997, 2.15, 22.186], [1.959, 2.964, 22.214], [4.21, 10.018, 22.2], [6.791, 10.867, 22.106]]}, "structure_relaxed_in_r2scan": {"lattice_angstrom": [[7.693, 0.0, 0.0], [0.0, 11.539, 0.0], [2.57, -3.892, 40.262]], "species": ["Zn", "Zn", "Zn", "Zn", "Zn", "Zn", "Au", "Au", "Au", "Au", "Au", "Au", "Au", "Au", "Zn", "Au", "Au", "Zn", "Au", "Zn", "Au", "Zn", "Zn", "Si", "Si", "Si", "Si", "Si", "Si", "Si", "Si", "Si", "Si", "Si", "Si", "Si", "Si", "Si", "Si", "Si", "Si", "Si", "Si", "Si", "Si", "Si", "Si", "Si", "Si", "Si", "Si", "Si", "Si", "Si", "Si", "Si", "Si", "Si", "Si", "Si", "Si", "Si", "Si", "Si", "Si", "Si", "Si", "Si", "Si", "Si", "Si", "Si", "Si", "Si", "Si", "Si", "Si", "Si", "Si", "Si", "Si", "Si", "Si", "Si", "Si", "Si", "Si", "Si", "Si", "Si", "Si", "Si", "Si", "Si", "Si", "Si", "Si", "Si", "Si", "Si", "Si", "Si", "Si", "Si", "Si", "Si", "Si", "Si", "Si", "Si", "Si", "Si", "Si", "Si", "Si", "Si", "Si", "Si", "Si", "Si", "Si", "Si", "Si", "Si", "Si", "Si", "Si", "Si", "Si", "Si", "Si", "Zn", "Zn", "Au", "Au", "Zn", "Au", "Zn", "Au", "Zn", "Au", "Au", "Au", "Au", "Au", "Au", "Au", "Zn", "Zn", "Zn", "Au", "Zn", "Zn", "Zn", "Au", "Zn", "Au", "Zn", "Au", "Zn", "Au", "Zn", "Au", "Zn", "Au", "Zn", "Au", "Zn", "Au", "Zn", "Au", "Zn", "Au", "Zn", "Au", "Zn", "Au", "Zn", "Au", "Zn", "Au", "Zn", "Au", "Zn", "Au", "Zn", "Au", "Zn", "Au", "Zn"], "cartesian_positions_angstrom": [[3.173, 7.07, -15.781], [0.48, 3.44, -15.77], [5.712, -0.387, -15.837], [2.882, 1.792, -15.294], [0.349, 9.483, -15.507], [5.7, 5.412, -15.631], [3.229, 9.798, -15.67], [5.511, 2.512, -15.808], [3.146, 4.395, -16.019], [0.638, 6.156, -15.708], [5.758, 8.094, -16.058], [0.504, 0.771, -15.931], [1.955, 3.71, -13.594], [1.808, 8.219, -13.748], [1.836, 11.12, -13.838], [6.961, 4.418, -13.548], [4.523, 7.011, -13.492], [7.089, 7.201, -13.59], [4.28, 0.206, -13.638], [4.431, 4.301, -13.553], [7.043, 11.352, -13.456], [5.362, 9.379, -13.737], [5.906, 2.13, -13.145], [0.622, 3.864, -11.481], [3.192, 7.683, -11.526], [3.184, 3.835, -11.421], [0.714, 7.727, -11.5], [3.133, 0.034, -11.479], [0.684, 11.539, -11.438], [0.149, 5.802, -10.235], [3.708, 5.781, -10.21], [0.126, 1.934, -10.213], [3.732, 9.623, -10.27], [3.703, 1.917, -10.186], [0.13, 9.613, -10.209], [5.777, 5.785, -9.007], [5.767, 1.924, -8.984], [5.764, 9.619, -9.001], [1.922, 5.78, -8.698], [1.909, 1.933, -8.687], [1.945, 9.61, -8.731], [5.774, 3.858, -7.59], [5.767, 7.7, -7.587], [5.769, 11.538, -7.582], [1.921, 3.857, -7.381], [1.931, 7.703, -7.39], [1.924, -0.008, -7.398], [3.883, -0.0, -6.124], [3.89, 3.849, -6.124], [3.888, 7.693, -6.12], [-0.037, -0.004, -6.125], [-0.042, 3.849, -6.119], [-0.037, 7.697, -6.127], [3.846, 1.923, -4.76], [3.846, 5.77, -4.76], [3.846, 9.616, -4.76], [0.0, 1.923, -4.76], [0.0, 5.77, -4.76], [0.0, 9.616, -4.76], [5.77, 9.616, -3.4], [5.77, 1.923, -3.4], [5.77, 5.77, -3.4], [1.923, 9.616, -3.4], [1.923, 1.923, -3.4], [1.923, 5.77, -3.4], [5.77, 11.539, -2.04], [5.77, 3.846, -2.04], [5.77, 7.693, -2.04], [1.923, 11.539, -2.04], [1.923, 3.846, -2.04], [1.923, 7.693, -2.04], [0.0, 7.693, -0.68], [0.0, 0.0, -0.68], [0.0, 3.846, -0.68], [3.846, 7.693, -0.68], [3.846, 0.0, -0.68], [3.846, 3.846, -0.68], [0.0, 9.616, 0.68], [0.0, 1.923, 0.68], [0.0, 5.77, 0.68], [3.846, 9.616, 0.68], [3.846, 1.923, 0.68], [3.846, 5.77, 0.68], [1.923, 5.77, 2.04], [1.923, 9.616, 2.04], [1.923, 1.923, 2.04], [5.77, 5.77, 2.04], [5.77, 9.616, 2.04], [5.77, 1.923, 2.04], [1.923, 7.693, 3.4], [1.923, 11.539, 3.4], [1.923, 3.846, 3.4], [5.77, 7.693, 3.4], [5.77, 11.539, 3.4], [5.77, 3.846, 3.4], [3.846, 3.846, 4.76], [3.846, 7.693, 4.76], [3.846, 0.0, 4.76], [0.0, 3.846, 4.76], [0.0, 7.693, 4.76], [0.0, 0.0, 4.76], [3.881, 5.769, 6.116], [3.878, 9.614, 6.123], [3.883, 1.925, 6.12], [7.648, 5.772, 6.123], [7.651, 9.611, 6.128], [7.644, 1.923, 6.118], [1.92, 9.596, 7.402], [1.915, 1.928, 7.376], [1.922, 5.773, 7.383], [5.758, 9.602, 7.581], [5.762, 1.927, 7.585], [5.756, 5.771, 7.578], [1.904, 11.544, 8.682], [1.94, 7.669, 8.733], [1.907, 3.849, 8.689], [5.745, -0.01, 8.978], [5.752, 7.682, 8.999], [5.748, 3.855, 8.992], [3.683, -0.014, 10.203], [0.119, 7.665, 10.201], [0.111, 11.532, 10.194], [0.118, 3.875, 10.204], [3.723, 7.668, 10.276], [3.683, 3.847, 10.212], [3.14, 9.62, 11.482], [0.664, 5.778, 11.507], [0.679, 9.592, 11.422], [3.163, 1.911, 11.436], [0.537, 1.94, 11.462], [3.18, 5.733, 11.55], [5.284, 7.477, 13.751], [6.132, 11.728, 12.907], [4.544, 5.04, 13.515], [4.332, 9.92, 13.613], [7.091, 5.308, 13.607], [7.079, 9.381, 13.462], [4.365, 2.254, 13.617], [6.874, 2.555, 13.555], [1.89, 9.277, 13.81], [1.853, 1.815, 13.554], [1.844, 6.25, 13.734], [3.191, 7.958, 15.695], [5.547, 0.42, 15.49], [3.01, 2.671, 15.964], [0.6, 4.405, 15.825], [5.872, 6.202, 16.043], [2.91, 11.518, 15.233], [5.64, 3.499, 15.674], [0.434, 7.56, 15.458], [0.607, 10.38, 15.91], [3.195, 5.298, 15.851], [5.782, 9.221, 15.818], [0.403, 1.581, 15.77], [4.403, 10.451, 17.69], [6.93, 11.469, 17.845], [4.609, 4.452, 18.056], [7.226, 5.448, 18.208], [1.935, 0.51, 17.845], [4.59, 1.615, 17.747], [7.18, 8.19, 17.873], [2.019, 9.236, 17.878], [2.016, 6.511, 17.984], [4.491, 7.693, 17.94], [7.06, 2.741, 17.973], [1.894, 3.785, 18.114], [3.052, 8.101, 20.275], [5.572, 9.341, 19.981], [3.119, 2.281, 19.908], [5.61, 3.449, 20.348], [0.462, 10.102, 19.915], [3.115, 10.974, 20.027], [5.627, 6.601, 20.057], [0.497, 7.271, 20.271], [0.506, 4.162, 20.39], [3.151, 5.195, 20.17], [5.64, 0.66, 20.056], [0.582, 1.366, 20.018], [1.82, 6.064, 22.322], [4.325, 7.047, 22.418], [1.806, 0.257, 22.247], [4.333, 1.524, 22.205], [6.598, 8.314, 22.702], [1.517, 9.033, 22.23], [4.307, 4.365, 22.536], [6.84, 5.529, 22.22], [7.076, 2.178, 22.32], [1.996, 3.002, 22.27], [4.258, 10.019, 22.239], [6.847, 10.93, 22.108]]}}], "notes_on_the_results": {"notes": ["the search could add or remove atoms at the chemical potentials given, as if from a reservoir, and the interface energy includes what that gained; had the two crystals been their only source, with pure elements left over, the same cells would give 0.78 J/m², or less if those elements reacted in turn"]}, "run_times": ["structure search with the learned potential PET-MAD, 4 runs (161 to 190 atoms): 743 to 873 s each on 16 vCPUs (AMD EPYC).", "r²SCAN relaxation in our DFT code, 4 runs (161 to 190 atoms): 254 to 611 s each on 16 vCPUs (AMD EPYC, Intel Xeon).", "r²SCAN single point in our DFT code (187 atoms): 1,582 s on 16 vCPUs (AMD EPYC).", "r²SCAN single point in our DFT code, 3 runs (161 to 190 atoms): 198 to 228 s each on 16 vCPUs (AMD EPYC)."]}